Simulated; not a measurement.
{"formula": "KIn2WF8", "space_group": "C2/m", "property": "effective masses", "method": {"name": "r²SCAN+U without spin–orbit coupling or phonons, as the bare bands' conductivity masses, averaged over each edge's carriers at 300 K", "program": "The DFT code and BoltzTraP2 26.3.1", "known_error": "We have no test on magnets, whose masses depend strongly on the functional and the U."}, "notes": ["A carrier's mass is the harmonic mean over directions.", "The distance to the next band is the least at one k-point, among the states within 0.1 eV of the edge.", "Spin–orbit coupling on its heavy atoms can change the masses markedly.", "The moments are held in their order, which a real crystal may have lost at 300 K. Another order, even of nearly the same energy, can halve or double a heavy mass.", "These masses can depend strongly on the U, and with the same U two codes differed by a quarter in one of our tests. Real carriers in such a crystal may hop as small polarons, which are left out.", "The remaining notes are on the crystal's structure and ground state.", "The gap in r²SCAN+U may be too narrow, but a U on Mo or W can also open a gap in a crystal that is really a metal.", "The magnetic orders were compared without spin–orbit coupling, which is strong on W, and can change which is lowest.", "r²SCAN+U can choose the wrong magnetic order, or give one to a crystal that really has none."], "caution": "The crystal's structure or ground state is in some doubt; see the notes after the results.", "structure": {"cell": {"a": 7.874, "b": 7.783, "c": 6.857, "beta": 97.63}, "sites": [["K", "2a", 0, 0, 0], ["In", "4i", 0.4874, 0, 0.7317], ["W", "2c", 0, 0, 0.5], ["F", "4g", 0, 0.3397, 0], ["F", "4i", 0.2034, 0, 0.721], ["F", "8j", 0.1065, 0.1747, 0.3531]], "relaxed_in": "r²SCAN+U (U = 3 eV on W)", "starting_structure": "a calculated one from the Alexandria database"}, "values": {"electron_mass_mₑ": 0.97, "electron_masses_by_direction_mₑ": {"at 6° from c": 0.35, "at 6° from the normal to the bc plane": 6.9, "along b": 17}, "electron_density_of_states_mass_mₑ": 2.8, "effective_density_of_conduction_states_at_300_K_per_cm3": 1.2e+20, "distance_to_the_next_conduction_band_of_its_spin_eV": 0.73, "hole_mass_mₑ": 1.0, "hole_masses_by_direction_mₑ": {"at 4° from c": 0.37, "along b": 10, "at 4° from the normal to the bc plane": 12}, "hole_density_of_states_mass_mₑ": 7.1, "effective_density_of_valence_states_at_300_K_per_cm3": 4.7e+20, "distance_to_the_next_valence_band_of_its_spin_eV": 1.05}, "ground_state": {"method": "r²SCAN+U", "program": "dft", "energy_above_hull_meV_per_atom": 175, "magnetic_order": "antiferromagnetic", "kind_of_order_is_decided_in_this_method": false}, "notes_on_the_results": {"notes": ["The magnetic cell is twice as large as the crystal's primitive cell. That folds the bands, so the next band can be the same one, brought from another wavevector.", "The remaining notes are on the crystal's structure and ground state.", "The crystal's relaxation began in space group P-1 with 12 atoms in the primitive cell, and ended within 0.03 Å of the higher symmetry of space group C2/m.", "Started from a learned potential's guess instead, DFT relaxes the crystal into another form, with space group P-1 and 20.39 Å³ per atom, which is 5 meV per atom lower, and which the energy above the hull doesn't count.", "The lowest calculated mixture of competing phases rests on the fitted energy of W, with which that metal's compounds are usually off by 0.1 eV for each of its atoms, and seldom by over 0.3. Alloys and other metal-rich compounds of W are left out in r²SCAN+U, and one of them might lower the mixture."]}, "run_times": {"this_property": ["r²SCAN+U single point with band energies, 6 runs (24 atoms, 100 k-points, spin-polarised): from 55 s (bands at 1 k-point) to 3.0 min (bands at 300 k-points) on 16 vCPUs (Intel Xeon), summing to 12 min.", "BoltzTraP2, band interpolation and Boltzmann transport (24 atoms, 4 bands, 606 irreducible k-points): 6 s on 4 vCPUs (Intel Xeon).", "Together these used 3.2 vCPU-hours."]}}